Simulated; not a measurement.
{"formula": "ZrFe5Al7", "space_group": "Imm2", "property": "orbital make-up of the electronic states", "method": {"name": "r²SCAN, with Löwdin's projections of the states", "program": "our DFT code", "known_error": "In our tests on 61 crystals, our DFT code and VASP agreed within 0.05 eV on a centre and 1 point on a share nine times in ten, but another choice of orbitals often changes a share by 10 to 60% of itself, and typically moves a centre by 0.1 eV, or by 0.3 for an early metal's d and 0.7 for a metal's p."}, "notes": ["Our DFT code projects the states on free atoms' orbitals, made orthogonal by Löwdin's method, and our own script averages over energy, so counts and shares are approximate.", "A shell's centre is the mean energy of the middle 80% of its filled states, over all its element's atoms, and its marks are the means around their 10% and 90% points. Its count includes its share of the bonds, so a formally empty shell has one too.", "Energies are from the Fermi level, and states are counted down to −12 eV, or −17 for Zr 4d and Al 3p. A shell may have gaps between its marks, so its centre is a mean and needn't be a level. Weight in a distant band can pull a mark far out, and the centre too.", "Densities of states are of both spins, and are converged to about 5%, except beside narrow peaks and in dips. Those at the Fermi level are averaged over about 0.1 eV, so beside a steep edge they take in its tail.", "The rest of the states lies in shells that aren't named, such as most elements' outer s, or in no orbital, as between the atoms. Most metals' empty p shells aren't projected on, so their neighbours' counts and shares take in part of that weight.", "The remaining notes are on the crystal's structure and ground state.", "r²SCAN can give a metal moments that are too large, or that the real one lacks, and can choose the wrong order."], "values": {"filled_shells": {"Zr 4d": {"electrons_per_atom": 3.2, "centre_eV": -2.26, "lower_mark_eV": -5.5, "upper_mark_eV": -0.5}, "Fe 3d": {"electrons_per_atom": 6.9, "centre_eV": -2.5, "lower_mark_eV": -4.4, "upper_mark_eV": -0.9}, "Al 3p": {"electrons_per_atom": 2.3, "centre_eV": -3.82, "lower_mark_eV": -7.9, "upper_mark_eV": -1.0}}, "states_at_the_fermi_level_per_eV_per_atom": 0.42, "mean_states_per_eV_per_atom_in_ranges_from_the_fermi_level": {"−1.5 to 0 eV": 0.65, "−0.3 to 0 eV": 0.36, "0 to 0.3 eV": 0.44, "0 to 1.5 eV": 0.53}, "shares_at_the_fermi_level_percent": {"Fe 3d": 55, "Al 3p": 22, "Zr 4d": 15, "the rest": 9}, "states_at_the_fermi_level_per_eV_per_atom_of_its_element": {"Zr 4d": 0.8, "Fe 3d": 0.6, "Al 3p": 0.17}}, "structure": {"cell": {"a": 4.944, "b": 8.579, "c": 8.588}, "sites": [["Zr", "2a", 0, 0, 0], ["Fe", "2b", 0, 0.5, 0.2714], ["Fe", "8e", 0.2495, 0.2505, 0.7533], ["Al", "2a", 0, 0, 0.3429], ["Al", "2a", 0, 0, 0.6666], ["Al", "2b", 0, 0.5, 0.727], ["Al", "4d", 0, 0.2955, 0.4986], ["Al", "4d", 0, 0.3406, 0.0084]], "relaxed_in": "r²SCAN", "starting_structure": "a calculated one, made by putting other elements into a structure from the Materials Project or the Crystallography Open Database and relaxing it with the learned potential PET-OMat"}, "ground_state": {"method": "r²SCAN", "program": "our DFT code", "energy_above_hull_meV_per_atom": 0, "magnetic_order": "ferromagnetic"}, "notes_on_the_results": {"notes": ["Within 1.5 eV of the Fermi level the density of states, per eV and atom and averaged over about 0.1 eV, is highest (1.06) at the lower end of that range. Within 1.5 eV of the Fermi level it is lowest (0.34) at −0.20 eV."]}, "run_times": {"this_property": ["Our DFT code, r²SCAN single point with density of states (13 atoms, 8×8×8 k-mesh, 15×15×15 k-mesh for the density of states, spin-polarised): 2.6 min on 16 vCPUs (AMD EPYC)."]}}